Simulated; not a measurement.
{"formula": "MgAg6Sn2", "space_group": "P4_2/mnm", "property": "relaxed structure and formation energy", "method": {"name": "r²SCAN", "program": "dft", "known_error": "On alloys and other crystals with few anions or none in our tests, it missed measured formation enthalpies by 0.05 eV per atom and volumes by 1.5% on average. Its competing phases and elements may have used any of our builds. Put on one zero, their energies agreed within 0.13 meV per atom in nine of ten, but about one magnetic run in fifty ended in another state."}, "notes": ["A learned potential took the relaxation's first steps, and DFT finished it. No distortion of lower symmetry was looked for, except any that an order of spins or orbitals brings, so the crystal may be unstable against one.", "The values with spin–orbit coupling rest on a further run, with no atom moved. All the others leave it out.", "The hull is built from a list of measured and predicted phases of these elements, in the same method. Most of those were relaxed by a learned potential and then loosely by DFT, which in a few left the potential's cell as it was.", "In our tests the cohesive energies of 22 transition metals missed by 0.4 eV per atom on average, and a compound carries its elements' errors in proportion.", "The states at the Fermi level are averaged over about 0.1 eV.", "A label such as Ag1 counts that element's sites, in the structure's order.", "The formation energy is relative to hcp Mg, fcc Ag and grey Sn.", "Our list of phases has no other structure of this formula, so none was compared.", "r²SCAN puts grey tin, the reference for Sn, about 0.1 eV per atom too far below white tin, the metal (against the real difference in Mehl et al., arXiv:2010.07168). So a metal's formation energy can be about 0.1 eV too high for each Sn atom, as our fit to measured intermetallics also finds, with a wide scatter. That changes its energy above the hull only where elemental Sn is a competing phase."], "structure": {"cell": {"a": 8.924, "c": 4.266}, "sites": [["Mg", "2a", 0, 0, 0], ["Ag", "4f", 0.3351, 0.3351, 0], ["Ag", "8i", -0.0001, 0.3354, 0], ["Sn", "4g", 0.3286, 0.6714, 0]], "relaxed_in": "r²SCAN", "before_relaxation": {"source": "a calculated one from the Alexandria database", "space_group": "P4_2/mnm", "cell": {"a": 8.923, "c": 4.392}, "sites": [["Mg", "2a", 0, 0, 0], ["Ag", "4f", 0.3359, 0.3359, 0], ["Ag", "8i", 0.0021, 0.3345, 0], ["Sn", "4g", 0.3286, 0.6714, 0]]}}, "values": {"formation_energy_eV_per_atom": -0.013, "energy_above_hull_meV_per_atom": 45, "cohesive_energy_eV_per_atom": 2.84, "band_gap_eV": 0.0, "states_at_fermi_level_per_eV_per_atom": 0.28, "unenhanced_sommerfeld_coefficient_mJ_per_K2_per_mol_of_atoms": 0.67, "density_g_per_cm3": 8.89, "volume_Å3_per_atom": 18.87, "magnetic_order": "none", "formation_energy_with_spin_orbit_eV_per_atom": -0.012, "band_gap_with_spin_orbit_eV": 0.0, "states_at_fermi_level_with_spin_orbit_per_eV_per_atom": 0.28, "dimensions_of_bonding": 3, "is_polar": false, "nearest_neighbours_Å": {"Ag–Sn": 2.93, "Mg–Ag": 2.98}, "neighbours": {"Mg": "8 Ag (4 at 2.98 and 4 at 2.99 Å) and 4 Sn at 3.04 Å [cuboctahedron]", "Ag1": "4 Sn (2 at 2.97 and 2 at 3.00 Å), 2 Mg at 2.98 Å and 6 Ag (2 at 2.99 and 4 at 3.00 Å)", "Ag2": "3 Sn (1 at 2.93 and 2 at 3.01 Å), 8 Ag at 2.94 to 3.00 Å and 1 Mg at 2.99 Å", "Sn": "10 Ag at 2.93 to 3.01 Å and 2 Mg at 3.04 Å [cuboctahedron]"}, "lowest_mixture_of_other_formulas": [{"formula": "Mg3Ag13", "space_group": "P4mm", "share_of_atoms": 0.593, "formation_energy_eV_per_atom": -0.098, "structure_is_by_analogy": true}, {"formula": "Sn", "share_of_atoms": 0.222}, {"formula": "Ag", "share_of_atoms": 0.185}], "energy_above_that_mixture_meV_per_atom": 45}, "notes_on_the_results": {"notes": ["The relaxed crystal is itself among the listed phases, one from Alexandria.", "No lower state came from starting with parallel spins.", "Its electrons could fill whole bands, but these overlap the next by at least 1.99 eV."]}, "run_times": {"relaxation_and_ground_state": ["The learned potential PET-MAD, first guess at the structure, which DFT may not use (18 atoms): 11 s on 4 vCPUs (AMD EPYC).", "r²SCAN single point, 5 runs (18 atoms): from 9 s (90 k-points, light settings) to 23 s (252 k-points) on 4 vCPUs (AMD EPYC), summing to 91 s.", "r²SCAN relaxation, 2 runs (18 atoms, 4 steps): 16 s (252 k-points) and 17 s (108 k-points) on 16 vCPUs.", "r²SCAN single point with band energies (18 atoms, 160 k-points, bands at 93 k-points): 30 s on 16 vCPUs (Intel Xeon).", "r²SCAN single point with density of states (18 atoms, 64 k-points, 512-point k-mesh for the density of states): 15 s on 16 vCPUs (Intel Xeon).", "r²SCAN+SOC single point with density of states (18 atoms, 64 k-points, 512-point k-mesh for the density of states): 33 s on 16 vCPUs (AMD EPYC).", "Together these used 36 vCPU-minutes."]}}